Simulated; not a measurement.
{"formula": "Li3CrPu2S6", "space_group": "C2/m", "property": "magnetic ground state among collinear orders", "method": {"name": "r²SCAN", "program": "dft", "known_error": "On compounds of Ce, Yb and the actinides in our tests, it told rightly whether a magnet has a net moment or is an antiferromagnet in 29 of 41, and gave moments to 30 of 43 that have no magnetic order."}, "notes": ["The moments are spins alone, and a site's is that within a sphere whose radius is about 0.4 of its atom's shortest bond.", "A label such as S1 counts that element's sites, in the structure's order.", "A partly filled 5f shell has several states in r²SCAN, and a calculation can end in one that is up to 0.1 eV per atom above the lowest, with another gap and another ranking of the magnetic orders.", "The moments on plutonium are the spins alone, without the orbital moment, which opposes the spin and is usually as large or larger. The real moments on plutonium, and their order, may be quite different, or they may vanish. With five 5f electrons plutonium's real moment is about 1 μB at most, and with six it is zero, so a larger spin here doesn't mean a larger real moment.", "r²SCAN puts the filled 5f levels of plutonium too high and the empty ones too low, so the real gap may be much wider than r²SCAN's."], "caution": "Some of these results are doubtful; see the notes after them.", "values": {"magnetic_order": "antiferromagnetic", "kind_of_order_is_decided_in_this_method": false, "net_moment_μB_per_formula_unit": 0.0, "site_moments_μB": {"Cr": [2.91, -2.91], "Pu": [4.7, -4.7], "S1": [0.06, -0.06], "S2": [0.07, -0.07]}}, "structure": {"cell": {"a": 6.721, "b": 11.607, "c": 6.462, "beta": 109.39}, "sites": [["Li", "2a", 0, 0, 0], ["Li", "4g", 0, 0.3568, 0], ["Cr", "2d", 0, 0.5, 0.5], ["Pu", "4h", 0, 0.1697, 0.5], ["S", "4i", 0.2722, 0, 0.7324], ["S", "8j", 0.229, 0.3501, 0.7457]], "relaxed_in": "r²SCAN", "starting_structure": "a calculated one from the Alexandria database"}, "ground_state": {"method": "r²SCAN", "program": "dft", "energy_above_hull_meV_per_atom": 54}, "notes_on_the_results": {"notes": ["By their coarse meshes of k-points, the list's energies can be several meV off.", "The magnetic order is undecided, since the states that were compared may fill their orbitals differently. The values are for the one that ends lowest. Spins are parallel out to 3.94 Å, and opposed in all of the Cr–Cr pairs at 6.46 Å and in all of the Pu–Pu pairs at 6.46 Å. The spins form alternating (001) layers, 6.1 Å apart.", "This is the lowest state, but for one that is told of below, found from 14 collinear starts. The list's distances and energies, per Cr or Pu atom, are from rougher runs with fewer k-points, on the structure relaxed from parallel spins. With the two compared states relaxed and with the full k-points, this state lies 1.5 meV per Cr or Pu atom below the state that parallel spins led to. In rougher runs, whose k-points may differ, another magnetic order lies only 0.8 meV per Cr or Pu atom above the one that is given, and has a gap in r²SCAN that is about 0.3 eV wider. The list leaves out further states, from −89 up.", "An earlier run with moments ended about 23 meV per atom below the ground state that is given, in a state of the electrons that the final runs didn't find again. So the crystal's energy is probably too high by about that, and the differences between its magnetic orders are in doubt.", "Its bands and formation energy have no values with spin–orbit coupling, since the further runs for that didn't find the crystal's magnetic state again.", "The sizes of their spin moments in μB with the coupling, and in brackets without it, are: Cr 2.92 (2.77), Pu 4.52 (4.68)."]}}